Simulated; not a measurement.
{"formula": "Sr2CoOsO6", "space_group": "P-1", "property": "magnetic moments under pressure", "method": {"name": "r²SCAN+U (U = 2.3 eV on Co), from cells of slightly less and more volume with the shape and atoms relaxed, at 0 K", "program": "dft", "known_error": "In our tests of r²SCAN on three strongly magnetic metals, the net moment's fall with pressure was within 12% of the measured one in two of them, but three times too small in YFe₂, and in 29 crystals whose d ln m/d ln V was 1 or more, another meta-GGA found no magnetic order in half, and typically differed by a factor of two in the rest."}, "notes": ["The remaining notes are on the crystal's structure and ground state.", "The ground state's two gaps alone don't show whether spin–orbit coupling has inverted the bands.", "The magnetic orders were compared without spin–orbit coupling, which is strong on Os, and can change which is lowest.", "r²SCAN+U can choose the wrong magnetic order, or give one to a crystal that really has none.", "With a U, an order of the d orbitals can distort a crystal far more than it really does."], "caution": "Some of these results are doubtful; see the notes after them.", "values": {"log_moment_slope_with_log_volume": 0.08, "hydrostatic_bulk_modulus_GPa": 147}, "structure": {"cell": {"a": 5.495, "b": 5.542, "c": 5.587, "alpha": 119.35, "beta": 119.03, "gamma": 90.2}, "sites": [["Sr", "2i", 0.2507, 0.7473, 0.5005], ["Co", "1a", 0, 0, 0], ["Os", "1e", 0.5, 0.5, 0], ["O", "2i", 0.2122, 0.2865, 0.9806], ["O", "2i", 0.2539, 0.2875, 0.5179], ["O", "2i", 0.314, 0.7949, 0.038]], "relaxed_in": "r²SCAN+U (U = 2.3 eV on Co)", "starting_structure": "a calculated one from the Materials Project"}, "ground_state": {"method": "r²SCAN+U", "program": "dft", "energy_above_hull_meV_per_atom": 0, "magnetic_order": "antiferromagnetic"}, "notes_on_the_results": {"notes": ["With 2% less and more volume (steps of 0.02 in ln V), and the shape and atoms relaxed, in the same magnetic order, the pressure changes by +3.08 and −2.80 GPa, which is a bulk modulus of 147 GPa. Each 1% of volume changes a by 0.34%, b by 0.39% and c by 0.31%, and the angles too.", "The integral of the spin density's size, which is 0.48 μB per atom, changes by −0.16% when squeezed and by +0.15% when stretched, so d ln m/d ln V is 0.08.", "Its elastic constants didn't settle whether the structure is mechanically stable, and these results are for it with its symmetry kept.", "Spin–orbit coupling may invert the bands, and these values, which leave it out, could then be far off.", "The remaining notes are on the crystal's structure and ground state.", "The crystal's relaxation began in space group I4/m with 10 atoms in the primitive cell, and didn't keep that symmetry.", "The crystal comes out as a metal with its U, which suits insulators: a U favours moments, and an order of charges or orbitals that would open a gap can be missed."]}, "run_times": {"this_property": ["r²SCAN+U relaxation in a fixed cell, 11 runs (20 atoms, 360 k-points, spin-polarised): from 84 s (2 steps) to 5.0 min (5 steps) on 16 vCPUs (AMD EPYC), summing to 33 min."]}}